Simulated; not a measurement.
{"formula": "Y4Te3Se4", "space_group": "C2/m", "property": "refractive index and optical absorption", "method": {"name": "r²SCAN+rVV10 by independent particles, moved to HSE06's gap, without excitons, local fields, phonons or spin–orbit coupling", "program": "dft", "known_error": "In our tests on 54 crystals with direct gaps over 1.2 eV, it missed the refractive index measured below the gap by 3% on average, while Abbe numbers were about a quarter too high, and absorption near the edge was often only half the measured."}, "notes": ["Local fields, which are strong in a molecule or a molecular ion, would lower the index most along its bonds, and can halve the birefringence. If p, d or f levels of Te form a band edge, spin–orbit coupling mixes them, which can brighten a weak or forbidden transition, though not one that parity forbids, and can shrink the spread between polarisations.", "The onsets share the error of HSE06's gap. In our tests on 150 semiconductors to which it gave 1 to 4 eV, HSE06 missed the measured gap by 0.3 eV on average, and was up to about 1 eV too narrow in ionic ones.", "Coordinates of k are in the reciprocal axes of the conventional cell.", "The remaining notes are on the crystal's structure and ground state.", "The gap in r²SCAN+rVV10 is typically 20 to 30% too narrow, by our tests."], "caution": "Some of these results are doubtful; see the notes after them.", "structure": {"cell": {"a": 6.974, "b": 13.938, "c": 6.957, "beta": 105.62}, "sites": [["Y", "8j", 0.2404, 0.3425, 0.744], ["Te", "2a", 0, 0, 0], ["Te", "4i", 0.376, 0, 0.6265], ["Se", "4g", 0, 0.2899, 0], ["Se", "4h", 0, 0.2047, 0.5]], "relaxed_in": "r²SCAN+rVV10", "starting_structure": "a calculated one, made by putting other elements into a structure from the Materials Project or the Crystallography Open Database and relaxing it with the learned potential PET-OMat"}, "values": {"refractive_index_at_long_wavelengths": 2.76, "electronic_permittivity": 7.6, "refractive_index_at_589_nm": 3.14, "refractive_index_at_589_nm_by_polarisation": {"along b": 2.98, "at 52° from a": 3.03, "at 37° from c": 3.41}, "birefringence_at_long_wavelengths": 0.183, "birefringence_at_589_nm": 0.437, "abbe_number": null, "onset_of_direct_absorption_at_1_per_μm_eV": 2.24, "onset_above_band_gap_eV": 0.18, "onset_of_direct_absorption_at_10_per_μm_eV": 2.75, "direct_absorption_at_589_nm_per_μm": 0, "efficiency_of_an_ideal_solar_cell_0.5_μm_thick_by_direct_absorption_percent": 16.0}, "ground_state": {"method": "r²SCAN+rVV10", "program": "dft", "energy_above_hull_meV_per_atom": 11, "magnetic_order": "none"}, "notes_on_the_results": {"notes": ["Every transition is moved up by 0.49 eV, which makes the least direct gap 2.22 eV, as in HSE06. The band gap in HSE06 is 2.07 eV, and without phonons nothing is absorbed between the two.", "The transition across r²SCAN+rVV10's least direct gap, at a point near k = (0.23, 0, −0.34), is weak: its Kane energy 2|p|²/m is 0.03 eV, as a mean over polarisations. The first transition at that point whose mean Kane energy is 1 eV or more lies 0.55 eV higher.", "Some polarisation reaches 1 per μm at 2.23 eV, and at 2.42 eV all of them do, a spread of 0.19 eV. The first polarisation lies at 34° from c and the last along b, 90° apart.", "Up to 9 eV, the mean ε₂, smoothed by 0.1 eV, has peaks of 5.4 at 2.9 eV, 11 at 4.7 eV and 9.3 at 5.9 eV.", "The mean index rises by 0.2696 from 656 to 486 nm, for an Abbe number of 8.0, which doesn't count, since the crystal absorbs at or near those wavelengths.", "Sunlight (AM1.5G) offers 13.2 mA/cm² above the band gap of 2.07 eV, of which a film 500 nm thick on a mirror, with no reflection at its front, absorbs 9.9 by direct transitions. With only the radiative loss of a perfect absorber with that gap, a film's efficiency would be 16.0%.", "Spin–orbit coupling, which is left out, narrows the least direct gap by 0.11 eV, and may move the onsets by as much."]}, "run_times": {"this_property": ["HSE06 single point with band energies (11 atoms, 36 k-points, bands at 8 k-points): 23 s on 16 vCPUs (AMD EPYC).", "r²SCAN+rVV10 single point with independent-particle optics, 2 runs (11 atoms, 60 k-points): 54 s (1 k-point for the optics, 41 empty bands) and 14 min (78 empty bands, k·p interpolation between the k-points) on 4 vCPUs (AMD EPYC).", "Together these used 66 vCPU-minutes."]}}